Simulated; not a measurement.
{"material": "amorphous Ge₂₅Te₄₀Se₃₅", "nominal_atomic_percent": {"Ge": 25.0, "Se": 35.0, "Te": 40.0}, "how_its_cells_were_made": "A learned potential (a NEP) cooled 6 melts of about 100 atoms (starting temperature 1200 K) at 0.7 K/ps, under 0.3 GPa, and another, PET-MAD, annealed them. VASP, in r²SCAN+rVV10 without spin, then relaxed each glass's atoms and volume at 0 K. The melts were cooled under a load, which was chosen to bring six trial glasses near their measured densities. So fast a quench leaves more disorder than a real glass has, and the composition may really crystallise or unmix.", "cell": "Number 6 of 6. One cell's values scatter about the glass's.", "atoms_in_the_cell": {"Ge": 25, "Se": 35, "Te": 40}, "structure": {"method": "A learned potential's quench, last relaxed in r²SCAN+rVV10 by our DFT code.", "cubic_cell_side_angstrom": 14.868, "positions_angstrom": {"Ge": [[5.16, 5.31, 6.31], [1.83, 14.54, 5.2], [9.0, 8.76, 3.01], [12.38, 2.83, 13.13], [1.39, 8.33, 14.36], [7.83, 9.81, 10.3], [10.47, 7.38, 9.8], [3.63, 6.55, 3.36], [9.84, 3.07, 7.06], [14.41, 5.23, 13.64], [7.46, 11.85, 4.11], [11.2, 5.85, 2.99], [5.08, 6.07, 14.28], [11.85, 2.3, 4.04], [6.89, 14.13, 1.28], [8.65, 12.57, 12.88], [6.41, 2.59, 14.66], [4.47, 10.98, 10.47], [7.53, 6.73, 12.28], [9.76, 0.63, 14.5], [1.38, 12.02, 11.67], [2.9, 13.89, 8.72], [13.84, 13.77, 3.7], [11.02, 11.22, 4.66], [7.86, 5.78, 5.08]], "Se": [[8.02, 12.16, 10.6], [14.36, 10.95, 12.79], [13.92, 3.27, 0.07], [11.0, 12.25, 12.79], [5.92, 13.5, 3.4], [14.19, 7.24, 0.05], [8.38, 6.44, 2.85], [0.52, 10.55, 14.85], [10.72, 3.54, 2.41], [12.77, 4.85, 11.94], [4.92, 13.25, 9.83], [2.98, 5.51, 5.56], [8.27, 0.04, 12.76], [5.09, 0.51, 0.41], [12.88, 0.9, 11.78], [10.32, 1.27, 5.57], [9.2, 8.96, 8.57], [5.16, 6.7, 11.96], [6.48, 3.89, 4.87], [8.65, 0.81, 1.75], [7.46, 6.04, 14.56], [10.3, 8.97, 5.0], [8.36, 8.98, 12.44], [11.35, 12.23, 6.78], [9.58, 12.6, 3.41], [7.15, 11.49, 6.44], [4.4, 4.0, 0.34], [9.94, 5.3, 6.13], [6.86, 9.76, 3.12], [2.2, 10.56, 9.91], [5.72, 9.37, 9.26], [12.55, 0.55, 2.53], [10.13, 2.9, 13.86], [11.89, 8.53, 11.32], [6.46, 7.32, 6.16]], "Te": [[14.26, 14.52, 6.17], [7.57, 11.81, 0.23], [1.84, 7.94, 11.82], [0.47, 14.61, 13.95], [14.12, 5.7, 3.7], [11.47, 13.53, 0.05], [12.75, 10.39, 7.9], [5.86, 2.79, 11.89], [3.09, 12.69, 13.52], [5.15, 4.7, 8.84], [11.01, 6.53, 0.36], [1.62, 4.97, 2.17], [12.16, 6.58, 7.98], [7.75, 2.29, 8.49], [6.3, 0.69, 6.79], [13.95, 7.49, 10.0], [4.77, 10.52, 12.93], [13.17, 11.31, 3.19], [2.83, 2.08, 5.27], [0.82, 4.98, 8.2], [11.63, 3.42, 8.95], [1.98, 1.96, 13.68], [1.91, 5.27, 12.59], [3.96, 0.88, 12.01], [1.68, 2.24, 2.64], [1.81, 8.56, 3.47], [8.25, 13.61, 7.24], [10.87, 0.98, 10.2], [0.34, 10.98, 6.75], [0.86, 2.63, 9.63], [10.46, 9.19, 0.87], [3.34, 12.81, 6.39], [1.44, 13.75, 2.74], [0.65, 13.97, 10.1], [13.77, 3.53, 5.3], [9.09, 5.32, 10.74], [3.77, 8.07, 0.68], [3.03, 6.43, 9.07], [3.31, 1.64, 8.5], [1.49, 8.52, 6.27]]}}, "density": {"method": "The volume that VASP's r²SCAN+rVV10 gave after the learned potential's quench.", "known_error": "It was about 4% under the measured density in 32 chalcogenide glasses and films.", "g_per_cm3": 4.89}, "thermal_conductivity": {"method": "Calculated by the harmonic theory of Allen and Feldman, in r²SCAN+rVV10 without spin, by our plane-wave PAW DFT code. That relaxed the cell's atoms again at its volume, to 0.003 eV/Å, and found its force constants by perturbation theory, at 300 eV and Γ. They were interpolated to 4×4×4 wavevectors. The long-ranged forces of the Born charges are left out in this cell, where the filled and empty levels at that k-point, which may be a defect's, lie within 0.5 eV, and the levels there are smeared by 0.05 eV. A mode's diffusivity sums its couplings to the others by the heat flux, and we gave that sum's delta function a Gaussian's standard deviation of 0.32 meV, which is four spacings of the lower half of the modes. The modes have Bose–Einstein statistics, and the structure is frozen at every temperature. Anharmonicity, the long free paths of sound waves, any electrons' heat and a film's interfaces are left out.", "known_error": "It usually reads low, and it failed its check on changes. For about 35 chalcogenide glasses and films at room temperature, it gave a median of about 0.75 of the measured value, and 0.6 to 1.15 for eight in ten. Most bulk selenides read about 0.7, as did Ge₂Sb₂Te₅, the best-measured film, while one laboratory's films and two Te-rich glasses mostly read high. It followed the changes among bulk Ge–Ga–Se glasses, but among like tellurides it did worse than assuming none. Other temperatures are unchecked, and many such glasses soften or crystallise below 600 K.", "at_300_k_w_per_m_k": 0.123, "along_x_y_and_z_at_300_k_w_per_m_k": [0.12, 0.145, 0.103], "by_temperature_w_per_m_k": {"100 K": 0.115, "150 K": 0.119, "200 K": 0.121, "250 K": 0.122, "300 K": 0.123, "400 K": 0.123, "500 K": 0.124, "600 K": 0.124}}, "run_times": ["r²SCAN+rVV10 relaxation, perturbation theory and Allen–Feldman sums in our DFT code (100 atoms): 2,430 s on 16 vCPUs (AMD EPYC)."]}